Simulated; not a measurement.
{"formula": "Fr2AuI7", "space_group": "I4/mmm", "property": "Mössbauer parameters", "of": {"nucleus": "197Au"}, "method": {"name": "r²SCAN+rVV10", "program": "dft", "known_error": "Those of linear gold(I) were 11 to 38% too small, and those of square-planar gold(III) up to 1.9 mm/s off, most of all where the measured one is near zero."}, "notes": ["Spin–orbit coupling is left out, which can move the gradients at and beside Au and I. In our tests it moved some heavy elements' by next to nothing, and Bi's in Bi₂Se₃ by over half.", "The remaining notes are on the crystal's structure and ground state.", "Nearly all the compounds of Fr from which the hull is built are copies of like elements' compounds, so a missing competing phase is likelier than usual.", "With spin–orbit coupling a gap in r²SCAN+rVV10 is usually too narrow, so it needn't be nearer the real one than the gap without."], "caution": "The crystal's structure or ground state is in some doubt; see the notes after the results.", "structure": {"cell": {"a": 8.642, "c": 12.354}, "sites": [["Fr", "4d", 0, 0.5, 0.25], ["Au", "2a", 0, 0, 0], ["I", "2b", 0, 0, 0.5], ["I", "4e", 0, 0, 0.2641], ["I", "8h", 0.2186, 0.2186, 0]], "relaxed_in": "r²SCAN+rVV10", "starting_structure": "a guess, made by putting other elements into another crystal's structure, with its cell estimated from like compounds, by learned potentials and a fit to DFT's volumes"}, "values": {"sites": {"Au": {"isomer_shift_mm_per_s": null, "quadrupole_splitting_mm_per_s": 1.34, "Vzz_1e21_V_per_m2": 12.6, "asymmetry": 0, "Vzz_axis": "along c"}}}, "ground_state": {"method": "r²SCAN+rVV10", "program": "dft", "energy_above_hull_meV_per_atom": 18, "magnetic_order": "none"}, "notes_on_the_results": {"notes": ["The parameters are for atoms at rest. Velocities are for the γ ray of 77.3 keV. The splitting has the sign of eQVzz, for the ground level's tabulated quadrupole moment Q of +547 mb (Stone, IAEA, INDC(NDS)-0833, 2021).", "At Au the isomer shift comes out as +0.86 mm/s.", "By Löwdin's projections in the DFT code, Au's d orbitals hold 9.53 electrons, and dxy + dx²−y² − (dxz + dyz)/2 − dz² is −0.31, with z along the axis of Vzz. These counts move charge from anions to cations, so they compare only between sites with like neighbours, and to about 0.03 electron. A positive imbalance makes Vzz more positive, but uneven p orbitals, which aren't counted, often outweigh it.", "The isomer shift is against a source in Pt, from the density at the nucleus by a straight line that is fitted to the measured shifts of 12 sites. It misses those by nearly a fifth of their range, so the shift isn't given as a value.", "The remaining notes are on the crystal's structure and ground state.", "In our tests on compounds of Rh, Ir, Pd, Pt or Au with oxygen or a halogen, so narrow a gap in r²SCAN+rVV10 was typically 45 to 65% narrower than HSE06's, which may itself be too wide."]}, "run_times": {"this_property": ["r²SCAN+rVV10 single point with electric field gradients (10 atoms, 5×5×5 k-mesh): 40 s on 4 vCPUs (Intel Xeon).", "r²SCAN+rVV10 single point (10 atoms, 5×5×5 k-mesh): 40 s on 4 vCPUs (Intel Xeon).", "Together these used 5.3 vCPU-minutes."]}}